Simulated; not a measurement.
{"material": "amorphous SiO₂/largely crystalline HfO₂ with an oxide layer of 75% Sc and 25% Ga", "family": "dipole layers between amorphous silica and largely crystalline hafnia", "design": {"dopant": "Ga", "codopant": "Sc", "share": 75}, "added_cations_1e14_per_cm2": {"Ga": 1.81, "Sc": 5.44}, "method": "Learned potentials made this structure. NEP89 quenched the two films, and PET-MAD relaxed them, and then, with every mass set to 25 u, melted the middle of the stack at 5000 K, held it at 3200 K for 4.5 ps, cooled it to 1400 K in 9 ps and then to 100 K, and relaxed it. r²SCAN at 500 eV (PAW, Γ point, dipole correction) then relaxed it for up to 12 steps, towards 0.12 eV/Å. Atoms tagged 0 stayed where the potentials put them, and those tagged 2 moved as one body. The undoped stacks' and crystalline oxides' values were calculated beforehand in the DFT code, with the same PAW files. A threshold shift is the vacuum step of a blank, which is the same stack with a layer of HfO₂, less this stack's.", "check_against_measurements": "This method missed its check: for six elements, differences between mean shifts were 0.32 V off, where 0.25 was allowed and predicting no change gives 0.44. That supports a large change's direction, and not its size. The other quantities are unchecked. No measured shift was compared for Ga. Measured with Sc alone, in other stacks: −0.05 V for a whole film of its oxide, with fixed charge taken out (Adachi et al., ECS Transactions 11(4), 157, 2007).", "limits": "There is no silicon channel, gate metal or fixed charge, and the layer was put at the interface by hand. The potentials have no explicit long-range electrostatics. PET-MAD's energies favour large dipoles more than r²SCAN's do, so it probably exaggerates differences between layers. The slab's free faces can set its gap. The melt's height is fixed by an assumed volume for each oxide, which the added thickness mostly repeats.", "note": "This is one small glass. Its step scatters from glass to glass by 0.6 to 1.2 V, depending on the layer, so only the mean of many is a prediction. A state's shares are as the DFT code divides it among the atoms, and another division would give other shares.", "zero_of_the_shifts": "The blank only adds HfO₂ to HfO₂, which should shift nothing, yet its vacuum step lies 0.26 ± 0.05 V from that of the stack with no layer, for an unknown cause. So the zero of these shifts is unsure by about that much, and those from the blank were mostly more negative than the measured ones. This layer's mean shift is negative from the blank and positive from the stack with no layer, so the calculation doesn't show which way it moves a threshold.", "threshold_shift_of_all_cells_V": {"mean": -0.206, "standard_error": 0.065, "cells": 125, "mean_from_the_stack_with_no_layer": 0.062}, "r2SCAN": {"vacuum_step_hafnia_less_silica_eV": -1.725, "slab_gap_eV": 4.452, "highest_filled_state_shares": {"O": 0.96, "Si": 0.0, "Hf": 0.04, "Sc": 0.0, "Ga": 0.0}, "lowest_empty_state_shares": {"O": 0.4, "Si": 0.04, "Hf": 0.28, "Sc": 0.25, "Ga": 0.04}, "threshold_shift_V": -0.66, "largest_force_left_eV_per_angstrom": 0.099, "dopants": {"Ga": {"effective_coordination_number": 3.71, "oxygen_bond_angstrom": 1.83, "share_of_its_oxygens_on_Si": 1.0, "share_of_its_oxygens_on_Hf": 0.25}, "Sc": {"effective_coordination_number": 4.94, "oxygen_bond_angstrom": 2.079, "share_of_its_oxygens_on_Si": 0.44, "share_of_its_oxygens_on_Hf": 0.78}}, "Si_O_Si_bridges": 37, "oxygens_on_one_Si": 23, "O_O_bonds": 0}, "structure_from_the_learned_potentials": {"cell_angstrom": [10.5, 10.5, 29.0], "elements": "O Si Si Si O O O Si O O O Si Si O Si O Si Si Si O Si O O Si O O O Si Si O O O O O Si O O Si O O Si O O O O Si O O Si O O O O Si O Si O O O Si Si O O Si O O O O O O O O Hf O O Hf O O O O Hf O O Hf Hf O Hf O O O Hf O Hf O O O O O Hf O Hf O O O Hf O O Hf O O Hf Hf O O Hf O O O O Hf Hf O O O O Hf O Hf O O Hf O O O Hf O O O Hf O Hf O O Hf Sc O O Sc O O O Sc O Ga O O O Sc Ga Sc O Sc O O", "tags": "11100011111001000110111001011001110001011000001100101011000001110010000121212211121221122211111221212111221211112122221122111122221211222222112111111111111111111111", "positions_angstrom": [[2.347, 3.604, 11.531], [3.809, 4.34, 11.546], [6.309, 7.52, 9.373], [1.159, 3.825, 6.163], [6.919, 7.622, 6.179], [6.469, 1.469, 6.4], [10.319, 4.282, 10.14], [3.167, 0.496, 12.831], [9.573, 8.634, 19.81], [0.114, 5.035, 16.74], [1.186, 7.501, 12.481], [8.874, 3.632, 6.489], [10.361, 4.846, 8.664], [4.524, 1.104, 13.526], [3.841, 4.795, 5.967], [1.033, 4.197, 7.75], [7.846, 0.888, 7.078], [8.217, 1.177, 10.141], [4.646, 10.131, 10.099], [4.77, 3.497, 5.568], [7.447, 6.545, 12.084], [7.779, 0.533, 11.604], [1.999, 1.642, 12.995], [8.081, 8.376, 7.063], [1.217, 0.791, 8.4], [6.327, 6.349, 13.243], [1.856, 8.238, 7.581], [0.426, 5.169, 18.414], [0.48, 10.456, 9.622], [8.982, 2.022, 6.782], [10.392, 9.069, 9.033], [5.105, 3.638, 12.363], [5.448, 8.691, 10.124], [4.57, 10.342, 17.878], [2.26, 1.358, 7.297], [3.602, 4.779, 7.566], [3.718, 9.927, 8.79], [8.915, 8.649, 13.754], [2.317, 4.683, 5.375], [9.836, 0.981, 10.138], [1.369, 3.12, 12.727], [7.567, 8.204, 8.622], [1.594, 2.268, 6.148], [10.159, 4.002, 5.537], [4.715, 6.122, 5.645], [6.066, 3.047, 6.451], [3.592, 5.786, 12.195], [5.576, 0.945, 10.185], [0.318, 7.854, 8.056], [0.245, 6.421, 8.83], [1.182, 9.902, 11.007], [8.157, 9.908, 6.522], [5.291, 4.118, 15.328], [4.162, 3.597, 8.509], [10.202, 9.596, 13.154], [3.22, 6.782, 16.417], [7.372, 3.883, 5.927], [3.384, 2.216, 8.11], [7.768, 0.681, 8.663], [3.17, 9.232, 7.414], [5.41, 7.195, 6.655], [4.231, 4.157, 10.002], [6.875, 6.588, 10.574], [1.147, 9.105, 12.451], [5.585, 6.609, 8.17], [2.811, 0.039, 6.521], [3.703, 10.436, 11.398], [9.612, 7.793, 6.936], [8.996, 4.578, 7.811], [4.389, 8.449, 6.723], [5.712, 3.369, 8.023], [2.331, 7.466, 17.621], [4.179, 10.425, 23.197], [6.81, 3.627, 17.893], [5.652, 10.426, 21.812], [3.218, 10.332, 19.438], [2.887, 8.682, 23.569], [8.172, 6.924, 21.617], [9.804, 10.372, 17.974], [7.057, 8.522, 19.924], [8.887, 1.06, 13.417], [8.175, 3.425, 21.618], [2.611, 2.279, 15.682], [4.18, 3.425, 23.199], [6.764, 5.178, 22.103], [4.384, 8.5, 19.551], [3.084, 3.298, 19.406], [5.647, 6.926, 21.809], [0.08, 1.675, 23.62], [0.08, 8.676, 23.622], [5.744, 1.436, 18.243], [1.765, 0.015, 18.109], [8.177, 3.398, 19.492], [7.949, 4.68, 15.372], [1.605, 5.443, 19.653], [2.926, 10.426, 21.611], [5.327, 8.674, 23.625], [1.84, 8.62, 19.971], [9.432, 3.425, 23.2], [3.144, 5.146, 16.596], [1.513, 5.18, 22.098], [1.752, 1.745, 19.979], [9.536, 1.623, 19.916], [10.227, 6.825, 18.194], [1.517, 1.677, 22.096], [0.396, 6.928, 21.807], [4.201, 5.168, 19.193], [6.767, 1.675, 22.105], [1.36, 3.517, 18.147], [9.622, 4.83, 19.36], [8.47, 6.871, 19.517], [7.993, 2.768, 16.12], [5.652, 3.426, 21.812], [9.181, 2.703, 17.703], [1.516, 8.678, 22.095], [0.401, 10.427, 21.806], [0.078, 5.177, 23.622], [5.325, 5.177, 23.625], [4.787, 6.958, 16.981], [5.183, 4.819, 17.374], [9.429, 6.926, 23.199], [8.178, 10.419, 21.619], [4.248, 1.634, 19.729], [2.751, 7.088, 14.925], [7.192, 5.199, 20.025], [8.452, 10.312, 19.523], [2.924, 3.428, 21.615], [9.434, 10.423, 23.198], [8.138, 5.178, 23.573], [8.14, 1.678, 23.574], [0.348, 1.562, 18.435], [2.884, 5.182, 23.568], [6.965, 1.693, 19.908], [7.333, 2.483, 13.534], [6.765, 8.676, 22.102], [2.92, 6.935, 21.613], [0.399, 3.428, 21.807], [2.888, 1.678, 23.568], [4.176, 6.928, 23.198], [5.328, 1.675, 23.625], [3.145, 6.968, 19.507], [9.264, 7.668, 14.98], [8.138, 8.675, 23.575], [6.551, 4.469, 13.792], [4.476, 2.18, 15.336], [2.361, 9.693, 13.38], [10.247, 2.794, 12.495], [8.975, 6.32, 16.348], [1.519, 4.375, 13.839], [9.408, 1.806, 15.137], [6.276, 1.669, 16.228], [0.544, 8.78, 18.39], [8.006, 9.933, 14.136], [2.283, 6.311, 13.331], [7.542, 6.972, 17.701], [4.284, 3.016, 17.685], [7.068, 10.322, 18.077], [5.927, 8.639, 18.2], [9.103, 3.782, 11.316], [6.029, 1.753, 11.931], [8.157, 5.044, 12.279], [1.69, 3.915, 15.929], [7.808, 2.727, 10.525], [8.396, 7.796, 12.455]]}, "structure_after_r2SCAN": {"cell_angstrom": [10.5, 10.5, 29.0], "elements": "O Si Si Si O O O Si O O O Si Si O Si O Si Si Si O Si O O Si O O O Si Si O O O O O Si O O Si O O Si O O O O Si O O Si O O O O Si O Si O O O Si Si O O Si O O O O O O O O Hf O O Hf O O O O Hf O O Hf Hf O Hf O O O Hf O Hf O O O O O Hf O Hf O O O Hf O O Hf O O Hf Hf O O Hf O O O O Hf Hf O O O O Hf O Hf O O Hf O O O Hf O O O Hf O Hf O O Hf Sc O O Sc O O O Sc O Ga O O O Sc Ga Sc O Sc O O", "tags": "11100011111001000110111001011001110001011000001100101011000001110010000121212211121221122211111221212111221211112122221122111122221211222222112111111111111111111111", "positions_angstrom": [[2.356, 3.318, 11.382], [3.784, 4.108, 11.505], [6.338, 7.459, 9.364], [1.159, 3.825, 6.163], [6.919, 7.622, 6.179], [6.469, 1.469, 6.4], [10.321, 4.274, 10.142], [3.092, 0.24, 12.781], [9.331, 8.085, 19.551], [-0.106, 4.539, 16.523], [1.133, 7.284, 12.305], [8.874, 3.632, 6.489], [10.361, 4.846, 8.664], [4.434, 0.845, 13.492], [3.841, 4.795, 5.967], [1.033, 4.197, 7.75], [7.846, 0.888, 7.078], [8.213, 1.102, 10.143], [4.654, 10.014, 10.084], [4.77, 3.497, 5.568], [7.4, 6.363, 12.048], [7.76, 0.363, 11.547], [1.911, 1.374, 12.836], [8.081, 8.376, 7.063], [1.217, 0.791, 8.4], [6.244, 6.125, 13.164], [1.856, 8.238, 7.581], [0.186, 4.623, 18.19], [0.496, 10.435, 9.618], [8.982, 2.022, 6.782], [10.392, 9.069, 9.033], [5.043, 3.349, 12.306], [5.451, 8.591, 10.12], [4.338, 9.776, 17.617], [2.26, 1.358, 7.297], [3.602, 4.779, 7.566], [3.718, 9.927, 8.79], [8.891, 8.436, 13.728], [2.317, 4.683, 5.375], [9.839, 0.924, 10.162], [1.329, 2.864, 12.55], [7.567, 8.204, 8.622], [1.594, 2.268, 6.148], [10.159, 4.002, 5.537], [4.715, 6.122, 5.645], [6.066, 3.047, 6.451], [3.544, 5.517, 12.203], [5.553, 0.84, 10.194], [0.318, 7.854, 8.056], [0.245, 6.421, 8.83], [1.186, 9.805, 10.987], [8.157, 9.908, 6.522], [5.216, 3.784, 15.203], [4.162, 3.597, 8.509], [10.181, 9.358, 13.087], [2.998, 6.278, 16.24], [7.372, 3.883, 5.927], [3.384, 2.216, 8.11], [7.768, 0.681, 8.663], [3.17, 9.232, 7.414], [5.41, 7.195, 6.655], [4.258, 4.155, 9.986], [6.89, 6.469, 10.522], [1.115, 8.886, 12.357], [5.585, 6.609, 8.17], [2.811, 0.039, 6.521], [3.716, 10.197, 11.391], [9.612, 7.793, 6.936], [8.996, 4.578, 7.811], [4.389, 8.449, 6.723], [5.712, 3.369, 8.023], [2.067, 6.914, 17.424], [3.928, 9.843, 22.921], [6.671, 3.191, 17.609], [5.4, 9.844, 21.536], [2.968, 9.772, 19.171], [2.635, 8.1, 23.293], [7.92, 6.342, 21.342], [9.561, 9.815, 17.7], [6.815, 7.952, 19.663], [8.954, 0.822, 13.29], [7.923, 2.843, 21.343], [2.4, 1.842, 15.46], [3.928, 2.843, 22.924], [6.512, 4.596, 21.828], [4.144, 7.959, 19.32], [2.858, 2.727, 19.141], [5.395, 6.344, 21.534], [-0.171, 1.093, 23.344], [-0.172, 8.094, 23.346], [5.528, 0.832, 17.966], [1.532, -0.554, 17.835], [7.955, 2.839, 19.226], [7.839, 4.341, 15.214], [1.369, 4.892, 19.393], [2.674, 9.844, 21.335], [5.076, 8.092, 23.349], [1.595, 8.059, 19.713], [9.18, 2.843, 22.924], [2.94, 4.644, 16.358], [1.261, 4.598, 21.822], [1.525, 1.168, 19.696], [9.32, 1.04, 19.661], [9.973, 6.277, 17.988], [1.265, 1.095, 21.821], [0.144, 6.346, 21.531], [3.963, 4.602, 19.012], [6.515, 1.093, 21.829], [1.126, 2.965, 17.889], [9.39, 4.273, 19.137], [8.22, 6.313, 19.268], [7.786, 2.379, 15.872], [5.4, 2.844, 21.537], [8.942, 2.148, 17.476], [1.264, 8.096, 21.82], [0.149, 9.845, 21.53], [-0.174, 4.595, 23.347], [5.073, 4.595, 23.35], [4.546, 6.456, 16.857], [5.038, 4.366, 17.251], [9.178, 6.344, 22.924], [7.926, 9.837, 21.343], [4.012, 1.074, 19.439], [2.587, 6.745, 14.785], [6.92, 4.639, 19.746], [8.222, 9.751, 19.25], [2.672, 2.846, 21.34], [9.182, 9.841, 22.923], [7.886, 4.596, 23.297], [7.889, 1.096, 23.298], [0.1, 0.999, 18.161], [2.632, 4.6, 23.293], [6.733, 1.132, 19.62], [7.288, 2.21, 13.524], [6.513, 8.094, 21.827], [2.668, 6.353, 21.338], [0.147, 2.846, 21.531], [2.636, 1.096, 23.292], [3.925, 6.346, 22.922], [5.076, 1.093, 23.35], [2.924, 6.418, 19.273], [9.228, 7.422, 14.927], [7.886, 8.093, 23.3], [6.463, 4.232, 13.676], [4.295, 1.907, 15.269], [2.313, 9.429, 13.33], [10.212, 2.575, 12.35], [8.82, 5.913, 16.143], [1.432, 4.11, 13.656], [9.441, 1.623, 14.977], [6.111, 1.212, 16.013], [0.307, 8.228, 18.126], [8.02, 9.749, 14.09], [2.134, 6.026, 13.186], [7.298, 6.426, 17.451], [4.141, 2.521, 17.431], [6.841, 9.741, 17.798], [5.684, 8.084, 17.948], [9.092, 3.669, 11.255], [5.944, 1.439, 12.015], [8.117, 4.872, 12.25], [1.429, 3.437, 15.704], [7.794, 2.626, 10.534], [8.338, 7.609, 12.436]]}, "run_times": ["melt and quench of 2 cells with the learned potential PET-MAD, 64 runs (164 atoms): 4,152 to 5,146 s each on 4 vCPUs (AMD EPYC).", "r²SCAN relaxation, 127 runs (164 atoms): 97 to 1,127 s each on 16 vCPUs (AMD EPYC, Intel Xeon).", "HSE06 single point, 4 runs (164 atoms): 407 to 981 s each on 16 vCPUs (AMD EPYC, Intel Xeon)."]}